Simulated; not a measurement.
{"formula": "AgAu2Bi", "space_group": "P4/mmm", "property": "Bader charges", "method": {"name": "r²SCAN, with Bader's analysis of the density", "program": "our DFT code", "known_error": "In our tests on over 100 crystals, our DFT code's and VASP's mean charges of an element differed by 0.01 e in the median, and by about 0.3 e at most, in perchlorates, where our DFT code's match a calculation with all the electrons."}, "notes": ["A Bader charge is not an oxidation state: in a salt it's usually smaller, and in an alloy it also counts how the atoms share the space.", "Our own script averages the atoms' charges, and gives any maximum of the density on a bond between two like atoms of a non-metal or metalloid to those atoms.", "Electrons between the atoms, as in an electride, count as an atom's unless the density has a maximum there.", "The values leave out spin–orbit coupling."], "structure": {"cell": {"a": 3.638, "c": 6.213}, "sites": [["Ag", "1a", 0, 0, 0], ["Au", "2h", 0.5, 0.5, 0.226], ["Bi", "1b", 0, 0, 0.5]], "relaxed_in": "r²SCAN", "starting_structure": "a calculated one from the Alexandria database"}, "values": {"mean_charges_e": {"Ag": 0.22, "Au": -0.4, "Bi": 0.58}, "mean_basin_volumes_Å3": {"Ag": 16.9, "Au": 21.6, "Bi": 22.2}}, "ground_state": {"method": "r²SCAN", "program": "our DFT code", "energy_above_hull_meV_per_atom": 116, "magnetic_order": "none"}, "run_times": {"this_property": ["Our DFT code, r²SCAN single point with Bader charges (4 atoms, 2,592 k-points): 14 s on 4 vCPUs (AMD EPYC)."]}}